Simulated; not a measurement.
{"material": "amorphous La₀.₆Hf₀.₄O₁.₇ on Si₃Ge", "family": "amorphous insulators on silicon, germanium and other cubic channels", "design": {"channel": "Si3Ge", "host": "La", "guest": "Hf", "share": 0.4, "nitrogen": 0}, "what": "one cell of amorphous La₀.₆Hf₀.₄O₁.₇", "formula": "Hf15La22O63", "method": "Quenched from the melt with the learned potential PET-MAD, which also gave the vibrations, and relaxed with its cell in r²SCAN (our DFT code). The gap with vibrations is from one snapshot, so its difference from the gap at rest is noisy. A gap is at Γ. It passes over one filled level for every 20 anions, and up to as many empty ones that are spread over fewer than ten atoms. The optical permittivity is from r²SCAN in VASP.", "check_against_measurements": {"summary": "This method failed its check, against internal photoemission from one group on 12 channels and photoemission from seven groups on silicon. Between channels, a change in the insulator's conduction edge over the channel's valence edge was 0.68 eV off (root mean square), where 0.5 was allowed and predicting no change gives 0.70. A change of insulator was 0.69 eV off for electrons, against 0.64, and 0.87 for holes, against 0.92. Without silica, both were about twice as far off as predicting no change. Against internal photoemission, the conduction edges of insulators other than silica lay 0.5 eV too low on silicon, on average, and 0.5 eV too high on germanium. Barriers for holes were 0.7 eV too high on average, and Al₂O₃'s and HfO₂'s on silicon 0.9 to 2.3 eV too high. Nine of the alloy channels weren't compared, SiGe among them. The channel's gap, which the barrier for electrons subtracts, is unchecked, as are the density, the permittivity and the bonds.", "properties": {}}, "caveats": ["By our own rule, a cell is partly crystallised if its cations' strongest Bragg peak is over half a perfect crystal's. Glassy ones have 0.15 to 0.4 of it, and some lie between.", "The hybrid's gaps of these glasses can miss those of real films by about 2 eV either way. Silica's is 9.9 eV against a measured 8.9 (Afanas'ev and Stesmans, 2000)."], "quench_ps": 13.8, "partly_crystallised": false, "density_g_cm3": 7.356, "optical_permittivity_zz": 4.175, "gap_ev": {"r2scan": 4.16, "hse06": 5.188, "dielectric_dependent_pbe0": 5.847, "dielectric_dependent_pbe0_with_vibrations": 5.7}, "cations": {"Hf": {"anions_around": 6.0, "median_bond_angstrom": 2.092}, "La": {"anions_around": 7.182, "median_bond_angstrom": 2.516}}, "largest_force_left_ev_angstrom": 0.042, "structure_from_learned_potential": {"lattice_angstrom": [[11.504, 0.0, 0.0], [0.0, 11.504, 0.0], [0.0, 0.0, 11.504]], "sites_fractional": [["Hf", 0.7701, 0.8718, 0.5918], ["Hf", 0.784, 0.7253, 0.3079], ["Hf", 0.9299, 0.7677, 0.0909], ["La", 0.1365, 0.4748, 0.0056], ["La", 0.7632, 0.1729, 0.5402], ["O", 0.6152, 0.4739, 0.0793], ["O", 0.3765, 0.3438, 0.1898], ["Hf", 0.6721, 0.2103, 0.9185], ["O", 0.1277, 0.5055, 0.2294], ["O", 0.2072, 0.8381, 0.8909], ["O", 0.388, 0.6425, 0.813], ["O", 0.6975, 0.0342, 0.9734], ["O", 0.8996, 0.8444, 0.9367], ["Hf", 0.9745, 0.4828, 0.3155], ["O", 0.8868, 0.3332, 0.6485], ["O", 0.0777, 0.3052, 0.0913], ["O", 0.7826, 0.6678, 0.0645], ["O", 0.3755, 0.6947, 0.2797], ["La", 0.4574, 0.3738, 0.5222], ["O", 0.6779, 0.1405, 0.7551], ["La", 0.0004, 0.9891, 0.3315], ["O", 0.8922, 0.4339, 0.9959], ["Hf", 0.2891, 0.6085, 0.6676], ["O", 0.9203, 0.7881, 0.6669], ["La", 0.1818, 0.7074, 0.2127], ["O", 0.3155, 0.6275, 0.4984], ["La", 0.239, 0.2303, 0.8532], ["La", 0.7677, 0.5106, 0.5863], ["O", 0.1998, 0.7772, 0.6339], ["O", 0.3175, 0.8697, 0.1073], ["O", 0.6728, 0.3592, 0.5007], ["O", 0.6334, 0.6287, 0.8672], ["O", 0.6209, 0.1769, 0.3403], ["O", 0.7179, 0.2402, 0.0994], ["O", 0.8666, 0.219, 0.9138], ["La", 0.6656, 0.8268, 0.9681], ["La", 0.479, 0.4461, 0.8409], ["O", 0.5375, 0.9969, 0.2125], ["O", 0.9423, 0.1072, 0.1478], ["O", 0.457, 0.1562, 0.545], ["La", 0.1516, 0.9904, 0.034], ["O", 0.1189, 0.573, 0.6794], ["O", 0.5054, 0.4796, 0.3514], ["O", 0.4876, 0.842, 0.8523], ["O", 0.8538, 0.8159, 0.4378], ["Hf", 0.4616, 0.8359, 0.2121], ["Hf", 0.5101, 0.0562, 0.3996], ["La", 0.1004, 0.3738, 0.5862], ["O", 0.0735, 0.0655, 0.8644], ["O", 0.2731, 0.3172, 0.4643], ["La", 0.8706, 0.0253, 0.8333], ["O", 0.1578, 0.8197, 0.3943], ["O", 0.863, 0.5441, 0.7954], ["Hf", 0.9087, 0.2701, 0.0885], ["O", 0.4394, 0.8852, 0.3895], ["O", 0.8151, 0.8629, 0.1925], ["O", 0.7464, 0.5652, 0.3701], ["O", 0.7001, 0.3803, 0.8577], ["O", 0.3145, 0.4026, 0.938], ["La", 0.1802, 0.9653, 0.7234], ["La", 0.6712, 0.3773, 0.2821], ["La", 0.7404, 0.0586, 0.2013], ["O", 0.3357, 0.0596, 0.8003], ["O", 0.0582, 0.8672, 0.1643], ["O", 0.3672, 0.1275, 0.3319], ["O", 0.5421, 0.5437, 0.6471], ["Hf", 0.9002, 0.3695, 0.819], ["La", 0.4339, 0.5284, 0.155], ["La", 0.033, 0.713, 0.5187], ["La", 0.1946, 0.283, 0.2633], ["O", 0.2651, 0.1485, 0.0532], ["O", 0.0478, 0.3481, 0.3915], ["O", 0.5029, 0.2375, 0.9253], ["O", 0.1405, 0.1125, 0.3845], ["O", 0.8429, 0.0867, 0.3795], ["O", 0.6377, 0.986, 0.5276], ["O", 0.0446, 0.66, 0.0171], ["O", 0.5047, 0.7452, 0.0663], ["O", 0.0721, 0.3672, 0.8235], ["La", 0.0029, 0.6906, 0.8177], ["Hf", 0.3067, 0.818, 0.4894], ["Hf", 0.5597, 0.7149, 0.7255], ["La", 0.4422, 0.1735, 0.1202], ["O", 0.2882, 0.6293, 0.0461], ["O", 0.9477, 0.6648, 0.2574], ["O", 0.6146, 0.7589, 0.284], ["O", 0.9577, 0.5337, 0.4863], ["O", 0.3274, 0.4348, 0.6823], ["O", 0.8682, 0.3759, 0.23], ["Hf", 0.2704, 0.1426, 0.496], ["Hf", 0.3552, 0.7658, 0.9514], ["O", 0.1792, 0.1816, 0.6427], ["Hf", 0.7388, 0.5256, 0.9706], ["O", 0.68, 0.7115, 0.5826], ["La", 0.5276, 0.6575, 0.4399], ["La", 0.5114, 0.0174, 0.7164], ["O", 0.4429, 0.7781, 0.6119], ["O", 0.3006, 0.978, 0.5572], ["O", 0.865, 0.0153, 0.6334], ["O", 0.6833, 0.8618, 0.75]]}, "structure_after_r2scan": {"lattice_angstrom": [[11.462, 0.029, -0.194], [0.029, 11.667, -0.079], [-0.194, -0.079, 11.384]], "sites_fractional": [["Hf", 0.7692, 0.8706, 0.5878], ["Hf", 0.7811, 0.7182, 0.2937], ["Hf", 0.9285, 0.7702, 0.0896], ["La", 0.1305, 0.4748, 0.0038], ["La", 0.7599, 0.1717, 0.5445], ["O", 0.608, 0.4769, 0.0747], ["O", 0.3896, 0.3344, 0.1967], ["Hf", 0.6688, 0.2148, 0.9157], ["O", 0.1369, 0.5046, 0.2238], ["O", 0.1996, 0.8327, 0.8863], ["O", 0.3918, 0.6425, 0.8126], ["O", 0.6893, 0.0387, 0.973], ["O", 0.8877, 0.8378, 0.9355], ["Hf", 0.9848, 0.4824, 0.3116], ["O", 0.885, 0.3305, 0.646], ["O", 0.0774, 0.3041, 0.0878], ["O", 0.7822, 0.6615, 0.094], ["O", 0.3785, 0.6911, 0.2729], ["La", 0.4613, 0.3741, 0.5197], ["O", 0.6779, 0.1408, 0.7535], ["La", 0.0, 0.9891, 0.3311], ["O", 0.8926, 0.4353, 0.9966], ["Hf", 0.2903, 0.6134, 0.6625], ["O", 0.9239, 0.79, 0.6622], ["La", 0.1814, 0.7078, 0.2108], ["O", 0.3096, 0.6353, 0.4919], ["La", 0.2407, 0.2281, 0.8632], ["La", 0.7724, 0.5116, 0.5831], ["O", 0.1987, 0.7815, 0.6328], ["O", 0.3157, 0.8676, 0.1043], ["O", 0.6749, 0.3583, 0.4969], ["O", 0.6449, 0.6361, 0.8727], ["O", 0.6147, 0.1762, 0.3351], ["O", 0.7153, 0.2429, 0.0989], ["O", 0.8638, 0.2209, 0.9135], ["La", 0.6613, 0.8324, 0.9747], ["La", 0.476, 0.4492, 0.8419], ["O", 0.5382, 0.9912, 0.2116], ["O", 0.9411, 0.1122, 0.1521], ["O", 0.4627, 0.1561, 0.5468], ["La", 0.1559, 0.9876, 0.0342], ["O", 0.1225, 0.5766, 0.6789], ["O", 0.5049, 0.4809, 0.3526], ["O", 0.4871, 0.8416, 0.8522], ["O", 0.8464, 0.813, 0.4327], ["Hf", 0.4603, 0.8332, 0.2123], ["Hf", 0.5108, 0.0538, 0.3979], ["La", 0.1044, 0.3746, 0.5887], ["O", 0.0675, 0.0616, 0.8666], ["O", 0.2762, 0.3122, 0.4675], ["La", 0.8626, 0.0239, 0.8359], ["O", 0.1564, 0.8264, 0.3929], ["O", 0.8689, 0.5406, 0.7882], ["Hf", 0.9086, 0.2709, 0.0894], ["O", 0.4328, 0.8861, 0.388], ["O", 0.8134, 0.8672, 0.1881], ["O", 0.7433, 0.5679, 0.3672], ["O", 0.6959, 0.3843, 0.8608], ["O", 0.3166, 0.4047, 0.9466], ["La", 0.1728, 0.9675, 0.7225], ["La", 0.6701, 0.3772, 0.2825], ["La", 0.7399, 0.062, 0.2017], ["O", 0.3306, 0.0526, 0.8154], ["O", 0.0571, 0.8692, 0.1604], ["O", 0.3645, 0.1239, 0.3323], ["O", 0.5476, 0.5446, 0.6458], ["Hf", 0.8984, 0.3698, 0.8175], ["La", 0.424, 0.5214, 0.1525], ["La", 0.0291, 0.7147, 0.5071], ["La", 0.2021, 0.2742, 0.2609], ["O", 0.265, 0.1479, 0.0637], ["O", 0.0576, 0.3494, 0.3862], ["O", 0.4977, 0.2364, 0.9164], ["O", 0.1424, 0.1096, 0.3893], ["O", 0.8421, 0.0861, 0.3827], ["O", 0.6369, 0.9835, 0.5241], ["O", 0.0381, 0.6587, 0.0187], ["O", 0.5027, 0.7443, 0.0643], ["O", 0.0711, 0.3652, 0.822], ["La", 0.0083, 0.693, 0.8132], ["Hf", 0.3057, 0.8236, 0.4936], ["Hf", 0.5668, 0.7147, 0.7262], ["La", 0.4507, 0.1694, 0.1207], ["O", 0.2833, 0.6312, 0.038], ["O", 0.9608, 0.6673, 0.2701], ["O", 0.6134, 0.7615, 0.2861], ["O", 0.9649, 0.5298, 0.4839], ["O", 0.3292, 0.4422, 0.6772], ["O", 0.8689, 0.381, 0.2288], ["Hf", 0.2753, 0.1425, 0.5022], ["Hf", 0.3533, 0.7641, 0.9488], ["O", 0.1851, 0.1836, 0.6481], ["Hf", 0.7381, 0.5278, 0.9789], ["O", 0.683, 0.7109, 0.5863], ["La", 0.5275, 0.6589, 0.4379], ["La", 0.5065, 0.014, 0.7209], ["O", 0.4447, 0.7745, 0.6121], ["O", 0.3101, 0.9804, 0.5695], ["O", 0.8644, 0.0127, 0.636], ["O", 0.682, 0.8662, 0.7494]]}, "run_times": ["r²SCAN and HSE06 on the channel's crystal in our DFT code (8 atoms): 120 s on 16 vCPUs (Intel Xeon).", "melt, quench and vibrations of the glass with PET-MAD, 6 runs (100 atoms): 1,805 to 3,463 s each on 4 vCPUs (AMD EPYC).", "r²SCAN relaxation of the glass in our DFT code, 6 runs (100 atoms): 272 to 474 s each on 16 vCPUs (AMD EPYC, Intel Xeon).", "levels of the glass in our DFT code, once with HSE06 and twice with dielectric-dependent PBE0, 6 runs (100 atoms): 453 to 999 s each on 16 vCPUs (AMD EPYC, Intel Xeon).", "melt and quench of the insulator on the channel with PET-MAD, 10 runs (212 atoms): 571 to 1,368 s each on 16 vCPUs (AMD EPYC, Intel Xeon).", "r²SCAN relaxation of the stack in our DFT code, 10 runs (212 atoms): 209 to 742 s each on 16 vCPUs (AMD EPYC, Intel Xeon)."]}